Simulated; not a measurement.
{"series": "Wet etching by H₃PO₄, with no further water molecules: SiF₃ bound to SiH₃ through a bridge", "what_changes": "the bridge", "about": "These values are gathered from the members' own records, and the series may have further members that aren't given here. A pair of members is compared in the methods that have both. The methods disagree on it if two put it in opposite orders, each by more than any stated margin, and it's otherwise too close to tell if one is within that margin. Signs are counted likewise. A percentage is null where the mean size is within the margin. Agreement between methods doesn't show that they're right.", "quantities": [{"quantity": "the free-energy barrier at 25 °C, in kJ/mol, as the largest rise from the separate reactants, their complex or an intermediate", "methods_and_checks": ["Each cluster is a free molecule, whose name gives the bond that breaks after a dash, or as atoms 1 and 2 of its SMILES, and one step's rate isn't a film's etch rate. The functionals' values are def2-TZVPD single points by PySCF 2.15.1, in SMD water unless another continuum is named, on B3LYP-D4's structures, which a learned potential proposed, and with B3LYP-D4's vibrations. Any CCSD(T) is Psi4 1.11's DLPNO, with MP2's correction to the basis limit and ωB97M-V's solvation. The separate reactants are the cluster alone, and the etchant with its waters, each at 1 mol/L but for water, which is pure. Every method's barrier is along the path whose top is the lowest found by ωB97M-V, though it may start from a minimum beside that path, and every method's highest free energy is on that same path, which needn't be the lowest by the other methods. These calculations missed their check against measurements. ωB97M-V's barriers are 13 kJ/mol (17%) off on average for molecules in water, and order 49 of 53 clearly different pairs rightly, but its differences are about as far off as the measured ones are large. Against films' etch rates it's 27 kJ/mol (30%) off for Si, Ge and their compounds, and 44 (54%) too low for metals' oxides. It orders only 24 of 35 clear pairs of films rightly, and wrongly makes nitride faster than silica in dilute HF, and Ge slower than Si in H₂O₂."], "members": [{"member": "SiF₃–OSiH₃", "note": "Associative.", "ωB97M-V": 56.0, "PBE0-D3(BJ)": 57.3, "r²SCAN-D4": 53.5, "LC-ωPBE-D3(BJ)": 58.3, "CCSD(T)": 62.0, "ωB97M-V in C-PCM": 55.9}, {"member": "SiF₃–NHSiH₃", "note": "Associative.", "ωB97M-V": 35.9, "PBE0-D3(BJ)": 35.1, "r²SCAN-D4": 34.4, "LC-ωPBE-D3(BJ)": 41.5, "CCSD(T)": 38.2, "ωB97M-V in C-PCM": 36.4}, {"member": "SiF₃–N(SiH₃)₂", "note": "Associative.", "ωB97M-V": 44.2, "PBE0-D3(BJ)": 37.7, "r²SCAN-D4": 34.3, "LC-ωPBE-D3(BJ)": 35.0, "CCSD(T)": 54.0, "ωB97M-V in C-PCM": 44.0}], "agreement": {"margin": 4.0, "all methods": {"on_each_member's_sign": {"agree": 3, "disagree": 0}, "on_each_pair's_order": {"agree": 2, "disagree": 1}}, "PBE0-D3(BJ) against ωB97M-V": {"on_each_member's_sign": {"agree": 3, "disagree": 0}, "on_each_pair's_order": {"agree": 2, "disagree": 0, "too_close_to_tell": 1}, "mean_difference": -2.0, "mean_absolute_difference_as_percent_of_the_mean_size": 6.3, "mean_absolute_difference_in_changes_between_members_as_percent_of_their_mean_size": 38.8}, "r²SCAN-D4 against ωB97M-V": {"on_each_member's_sign": {"agree": 3, "disagree": 0}, "on_each_pair's_order": {"agree": 2, "disagree": 0, "too_close_to_tell": 1}, "mean_difference": -4.63, "mean_absolute_difference_as_percent_of_the_mean_size": 10.2, "mean_absolute_difference_in_changes_between_members_as_percent_of_their_mean_size": 41.8}, "LC-ωPBE-D3(BJ) against ωB97M-V": {"on_each_member's_sign": {"agree": 3, "disagree": 0}, "on_each_pair's_order": {"agree": 2, "disagree": 1}, "mean_difference": -0.433, "mean_absolute_difference_as_percent_of_the_mean_size": 12.6, "mean_absolute_difference_in_changes_between_members_as_percent_of_their_mean_size": 73.6}, "CCSD(T) against ωB97M-V": {"on_each_member's_sign": {"agree": 3, "disagree": 0}, "on_each_pair's_order": {"agree": 3, "disagree": 0}, "mean_difference": 6.03, "mean_absolute_difference_as_percent_of_the_mean_size": 13.3, "mean_absolute_difference_in_changes_between_members_as_percent_of_their_mean_size": 37.3}, "ωB97M-V in C-PCM against ωB97M-V": {"on_each_member's_sign": {"agree": 3, "disagree": 0}, "on_each_pair's_order": {"agree": 3, "disagree": 0}, "mean_difference": 0.0667, "mean_absolute_difference_as_percent_of_the_mean_size": 0.6, "mean_absolute_difference_in_changes_between_members_as_percent_of_their_mean_size": 3.5}}}, {"quantity": "the path's highest free energy above the separate reactants at 25 °C, in kJ/mol", "methods_and_checks": ["Each cluster is a free molecule, whose name gives the bond that breaks after a dash, or as atoms 1 and 2 of its SMILES, and one step's rate isn't a film's etch rate. The functionals' values are def2-TZVPD single points by PySCF 2.15.1, in SMD water unless another continuum is named, on B3LYP-D4's structures, which a learned potential proposed, and with B3LYP-D4's vibrations. Any CCSD(T) is Psi4 1.11's DLPNO, with MP2's correction to the basis limit and ωB97M-V's solvation. The separate reactants are the cluster alone, and the etchant with its waters, each at 1 mol/L but for water, which is pure. Every method's barrier is along the path whose top is the lowest found by ωB97M-V, though it may start from a minimum beside that path, and every method's highest free energy is on that same path, which needn't be the lowest by the other methods. These calculations missed their check against measurements. ωB97M-V's barriers are 13 kJ/mol (17%) off on average for molecules in water, and order 49 of 53 clearly different pairs rightly, but its differences are about as far off as the measured ones are large. Against films' etch rates it's 27 kJ/mol (30%) off for Si, Ge and their compounds, and 44 (54%) too low for metals' oxides. It orders only 24 of 35 clear pairs of films rightly, and wrongly makes nitride faster than silica in dilute HF, and Ge slower than Si in H₂O₂."], "members": [{"member": "SiF₃–OSiH₃", "ωB97M-V": 56.0, "PBE0-D3(BJ)": 57.3, "r²SCAN-D4": 53.5, "LC-ωPBE-D3(BJ)": 58.3, "CCSD(T)": 62.0, "ωB97M-V in C-PCM": 55.9}, {"member": "SiF₃–NHSiH₃", "ωB97M-V": 30.2, "PBE0-D3(BJ)": 29.7, "r²SCAN-D4": 28.2, "LC-ωPBE-D3(BJ)": 30.2, "CCSD(T)": 38.2, "ωB97M-V in C-PCM": 32.1}, {"member": "SiF₃–N(SiH₃)₂", "ωB97M-V": 44.2, "PBE0-D3(BJ)": 37.7, "r²SCAN-D4": 34.3, "LC-ωPBE-D3(BJ)": 35.0, "CCSD(T)": 54.0, "ωB97M-V in C-PCM": 44.0}], "agreement": {"margin": 4.0, "all methods": {"on_each_member's_sign": {"agree": 3, "disagree": 0}, "on_each_pair's_order": {"agree": 3, "disagree": 0}}, "PBE0-D3(BJ) against ωB97M-V": {"on_each_member's_sign": {"agree": 3, "disagree": 0}, "on_each_pair's_order": {"agree": 3, "disagree": 0}, "mean_difference": -1.9, "mean_absolute_difference_as_percent_of_the_mean_size": 6.4, "mean_absolute_difference_in_changes_between_members_as_percent_of_their_mean_size": 30.2}, "r²SCAN-D4 against ωB97M-V": {"on_each_member's_sign": {"agree": 3, "disagree": 0}, "on_each_pair's_order": {"agree": 3, "disagree": 0}, "mean_difference": -4.8, "mean_absolute_difference_as_percent_of_the_mean_size": 11.0, "mean_absolute_difference_in_changes_between_members_as_percent_of_their_mean_size": 30.6}, "LC-ωPBE-D3(BJ) against ωB97M-V": {"on_each_member's_sign": {"agree": 3, "disagree": 0}, "on_each_pair's_order": {"agree": 3, "disagree": 0}, "mean_difference": -2.3, "mean_absolute_difference_as_percent_of_the_mean_size": 8.8, "mean_absolute_difference_in_changes_between_members_as_percent_of_their_mean_size": 44.6}, "CCSD(T) against ωB97M-V": {"on_each_member's_sign": {"agree": 3, "disagree": 0}, "on_each_pair's_order": {"agree": 3, "disagree": 0}, "mean_difference": 7.93, "mean_absolute_difference_as_percent_of_the_mean_size": 18.3, "mean_absolute_difference_in_changes_between_members_as_percent_of_their_mean_size": 14.7}, "ωB97M-V in C-PCM against ωB97M-V": {"on_each_member's_sign": {"agree": 3, "disagree": 0}, "on_each_pair's_order": {"agree": 3, "disagree": 0}, "mean_difference": 0.533, "mean_absolute_difference_as_percent_of_the_mean_size": 1.7, "mean_absolute_difference_in_changes_between_members_as_percent_of_their_mean_size": 8.1}}}, {"quantity": "the free energy of the whole reaction with the neutral reagent, between separate molecules with no explicit water at 25 °C, in kJ/mol", "methods_and_checks": ["Each cluster is a free molecule, whose name gives the bond that breaks after a dash, or as atoms 1 and 2 of its SMILES, and one step's rate isn't a film's etch rate. The functionals' values are def2-TZVPD single points by PySCF 2.15.1, in SMD water unless another continuum is named, on B3LYP-D4's structures, which a learned potential proposed, and with B3LYP-D4's vibrations. Any CCSD(T) is Psi4 1.11's DLPNO, with MP2's correction to the basis limit and ωB97M-V's solvation. The separate reactants are the cluster alone, and the etchant with its waters, each at 1 mol/L but for water, which is pure.", "Against eight measured equilibria, ωB97M-V's net reactions are 28 kJ/mol (109%) too favourable for the four in which HF replaces a borate's OH, and 6 (47%) off on average for the rest."], "members": [{"member": "SiF₃–OSiH₃", "ωB97M-V": 25.9, "PBE0-D3(BJ)": 25.7, "r²SCAN-D4": 24.9, "LC-ωPBE-D3(BJ)": 26.6, "CCSD(T)": 26.6, "ωB97M-V in C-PCM": 27.4}, {"member": "SiF₃–NHSiH₃", "ωB97M-V": -6.0, "PBE0-D3(BJ)": -4.5, "r²SCAN-D4": -9.4, "LC-ωPBE-D3(BJ)": -3.5, "CCSD(T)": -8.1, "ωB97M-V in C-PCM": -10.7}, {"member": "SiF₃–N(SiH₃)₂", "ωB97M-V": -13.8, "PBE0-D3(BJ)": -12.5, "r²SCAN-D4": -17.3, "LC-ωPBE-D3(BJ)": -10.6, "CCSD(T)": -16.5, "ωB97M-V in C-PCM": -17.0}], "agreement": {"margin": 4.0, "all methods": {"on_each_member's_sign": {"agree": 2, "disagree": 0, "too_close_to_tell": 1}, "on_each_pair's_order": {"agree": 3, "disagree": 0}}, "PBE0-D3(BJ) against ωB97M-V": {"on_each_member's_sign": {"agree": 3, "disagree": 0}, "on_each_pair's_order": {"agree": 3, "disagree": 0}, "mean_difference": 0.867, "mean_absolute_difference_as_percent_of_the_mean_size": 6.6, "mean_absolute_difference_in_changes_between_members_as_percent_of_their_mean_size": 4.3}, "r²SCAN-D4 against ωB97M-V": {"on_each_member's_sign": {"agree": 3, "disagree": 0}, "on_each_pair's_order": {"agree": 3, "disagree": 0}, "mean_difference": -2.63, "mean_absolute_difference_as_percent_of_the_mean_size": 17.3, "mean_absolute_difference_in_changes_between_members_as_percent_of_their_mean_size": 6.3}, "LC-ωPBE-D3(BJ) against ωB97M-V": {"on_each_member's_sign": {"agree": 2, "disagree": 0, "too_close_to_tell": 1}, "on_each_pair's_order": {"agree": 3, "disagree": 0}, "mean_difference": 2.13, "mean_absolute_difference_as_percent_of_the_mean_size": 14.0, "mean_absolute_difference_in_changes_between_members_as_percent_of_their_mean_size": 6.3}, "CCSD(T) against ωB97M-V": {"on_each_member's_sign": {"agree": 3, "disagree": 0}, "on_each_pair's_order": {"agree": 3, "disagree": 0}, "mean_difference": -1.37, "mean_absolute_difference_as_percent_of_the_mean_size": 12.0, "mean_absolute_difference_in_changes_between_members_as_percent_of_their_mean_size": 8.6}, "ωB97M-V in C-PCM against ωB97M-V": {"on_each_member's_sign": {"agree": 3, "disagree": 0}, "on_each_pair's_order": {"agree": 3, "disagree": 0}, "mean_difference": -2.13, "mean_absolute_difference_as_percent_of_the_mean_size": 20.6, "mean_absolute_difference_in_changes_between_members_as_percent_of_their_mean_size": 15.6}}}]}